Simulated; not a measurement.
{"formula": "HgZn2Te3", "space_group": "Cc", "property": "point defect", "of": {"defect": "interstitial H"}, "method": {"name": "r²SCAN+rVV10 supercell at one k-point, searched from several starting structures in PBEsol, corrected for its size, and set against HSE06's band edges", "program": "VASP 6.6.1, with our DFT code for the band edges and the permittivity, and pydefect 0.10.1 for the correction", "known_error": "Hydrogen's levels were 0.07 eV from measured ones on average in eight semiconductors; formation energies were 0.5 eV off for Schottky and Frenkel pairs, nearly all in halides, and a like calculation of neutral oxygen vacancies was 0.8 eV off."}, "notes": ["Charges from +1 to −1 were calculated, in a supercell of 48 atoms whose images lie 11.6 Å apart. There, at one mean-value k-point, away from Γ, VASP relaxed ten defect structures with PBEsol, and then, with r²SCAN+rVV10, the best at each charge that the defect held. A relaxation stops, often at its first step in the second functional, once it is predicted to gain under 4 meV more in the first or 8 meV in the second, and that gain is counted. One that runs out of steps may have up to 50 meV left. The size correction (after Kumagai and Oba) uses a static permittivity of 13.3 to 13.6 by axis.", "H₂ is taken as no richer than at 1000 K and 1 bar, and all else is at 0 K.", "Only its likeliest places were calculated, so a lower one may have been missed. Only the nearest neighbours are listed, so longer bonds may be left out.", "The remaining notes are on the crystal's structure and ground state.", "Without spin–orbit coupling, a narrow gap in r²SCAN+rVV10 of a compound of Sb, Te, Hg or Tl can be too wide as well as too narrow.", "With spin–orbit coupling a gap in r²SCAN+rVV10 is usually too narrow, so it needn't be nearer the real one than the gap without."], "values": {"host_band_gap_eV": 1.44, "stable_charges": [1, -1], "transition_levels": [{"charges": "+1/-1", "above_valence_band_eV": 1.04, "below_conduction_band_eV": 0.4}], "formation_energy_with_fermi_level_at_valence_band_top_eV": {"+1": 1.1, "-1": 3.18}, "formation_energy_with_fermi_level_in_mid_gap_eV": 1.82, "growth_for_these_energies": {"favours_the_defect": "most", "chemical_potentials_from_elements_at_0_K_eV": {"H": -0.71}, "in_equilibrium_with": ["H₂ gas at 1000 K and 1 bar"]}}, "structure": {"cell": {"a": 7.609, "b": 13.22, "c": 7.603, "beta": 109.23}, "sites": [["Hg", "4a", 0, 0.0868, 0], ["Zn", "4a", 0.0021, 0.2538, 0.5027], ["Zn", "4a", 0.0018, 0.417, 0.0013], ["Te", "4a", 0.1088, 0.418, 0.3689], ["Te", "4a", 0.1344, 0.2604, 0.871], ["Te", "4a", 0.1372, 0.0925, 0.3911]], "relaxed_in": "r²SCAN+rVV10", "starting_structure": "a calculated one from the Alexandria database"}, "ground_state": {"method": "r²SCAN+rVV10", "program": "our DFT code", "energy_above_hull_meV_per_atom": 4, "magnetic_order": "none"}, "notes_on_the_results": {"notes": ["Aligned by the mean electrostatic potential, HSE06's valence-band top lies 0.23 eV below r²SCAN+rVV10's, and its conduction-band bottom 0.24 eV above r²SCAN+rVV10's, whose gap is 0.97 eV with the supercell's settings. These values leave out spin–orbit coupling, which narrows the ground state's gap by 0.26 eV. Unless it is said below, a deep level stays put while those edges move, so its depth changes by that edge's shift.", "The level (+1/−1) takes more than one electron at once (negative U), and there the charge 0 lies 0.39 eV higher by a hydrogen-like estimate.", "At a charge of +1, it has 1 Te at 1.69 Å. At a charge of −1, it has 1 Zn at 1.59 Å, and one Zn atom has moved 1.3 Å towards it."]}, "run_times": {"this_property": ["Our DFT code, r²SCAN single point, 2 runs (12 atoms): 9 s (3×3×3 k-mesh) and 48 s (5×5×5 k-mesh) on 4 vCPUs.", "Our DFT code, r²SCAN single point with band energies (12 atoms, 4×4×4 k-mesh, bands at 94 k-points): 43 s on 4 vCPUs (Intel Xeon 6975P-C).", "Our DFT code, r²SCAN single point with band energies (12 atoms, 4×4×4 k-mesh, bands at 5 k-points): 3 s on one H100 GPU.", "Our DFT code, HSE06 single point (12 atoms, 36 k-points): 3.5 min on 16 vCPUs (Intel Xeon).", "Our DFT code, r²SCAN single point with band energies (12 atoms, 4×4×4 k-mesh, bands at 4 k-points): 14 s on 4 vCPUs (AMD EPYC 9R45).", "Our DFT code, r²SCAN DFPT Γ-point phonons, permittivity and Born charges with their ground state (12 atoms, 4×4×4 k-mesh, further k-points of its own for the field's response): 18 min on 4 vCPUs (Intel Xeon 6975P-C).", "pydefect, finite-size charge corrections, 14 runs: 2 to 3 s each on 4 vCPUs (AMD EPYC), summing to 32 s.", "Its runs, timed or not, include those on the perfect crystal, and any on an element, but not those behind its hull of competing phases."]}}